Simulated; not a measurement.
{"material": "amorphous Hf₆₅Si₂₂Y₁₃ oxide", "nominal_atomic_percent": {"Hf": 22.15, "O": 65.93, "Si": 7.5, "Y": 4.43}, "how_its_cells_were_made": "The learned potential PET-MAD-S 1.6 cooled 6 melts of about 99 atoms (starting temperature 3900 to 4500 K) at 85 to 99 K/ps, with its pressure corrected to DFT's, to 45% of their starting temperature, and then to 300 K in a few ps. VASP, in r²SCAN+rVV10 without spin, then relaxed each glass's atoms and volume at 0 K. Springs kept the hot anions from pairing. So fast a quench leaves more disorder than a real glass has, and the composition may really crystallise or unmix.", "cell": "Number 3 of 6. One cell's values scatter about the glass's.", "atoms_in_the_cell": {"Hf": 22, "O": 66, "Si": 8, "Y": 4}, "structure": {"method": "A learned potential's quench, last relaxed in r²SCAN+rVV10 by our DFT code.", "cubic_cell_side_angstrom": 10.896, "positions_angstrom": {"Hf": [[4.27, 1.64, 10.2], [0.62, 3.11, 10.16], [0.23, 8.87, 3.18], [9.39, 3.86, 2.32], [4.31, 0.45, 7.26], [7.88, 4.84, 10.61], [5.62, 7.38, 1.19], [2.7, 9.08, 0.68], [1.99, 7.7, 5.55], [5.76, 3.98, 2.73], [10.2, 9.13, 9.51], [8.37, 9.19, 1.45], [8.31, 0.93, 7.69], [10.75, 6.17, 8.32], [7.28, 6.65, 4.1], [9.42, 9.19, 6.22], [3.45, 4.86, 10.86], [6.67, 9.46, 9.29], [7.93, 1.71, 0.35], [5.86, 3.36, 8.15], [5.38, 10.71, 1.8], [0.26, 6.32, 1.14]], "O": [[5.64, 7.13, 5.7], [1.17, 10.33, 2.06], [7.87, 0.44, 9.65], [3.31, 5.9, 5.3], [7.44, 0.11, 1.76], [3.85, 6.65, 0.72], [9.05, 1.92, 2.12], [1.38, 1.8, 3.76], [5.87, 4.9, 4.64], [1.51, 7.84, 1.66], [0.44, 9.13, 5.32], [9.71, 5.22, 6.68], [6.06, 10.75, 3.88], [8.59, 5.23, 3.69], [2.66, 2.82, 10.71], [6.47, 1.58, 7.35], [3.38, 5.94, 9.02], [0.88, 4.46, 8.64], [9.42, 9.93, 3.26], [9.21, 2.72, 7.64], [5.98, 5.94, 2.52], [9.91, 7.87, 1.91], [7.15, 8.08, 2.65], [9.04, 5.16, 8.96], [5.07, 10.88, 9.16], [4.31, 8.99, 1.91], [8.73, 0.17, 5.84], [6.61, 6.28, 10.77], [0.05, 7.24, 10.08], [9.29, 5.5, 0.94], [8.05, 9.6, 7.8], [7.29, 3.11, 9.64], [4.72, 4.69, 6.99], [4.0, 2.24, 8.18], [7.32, 3.71, 1.44], [3.5, 0.25, 0.64], [3.61, 8.74, 4.93], [6.31, 9.26, 0.43], [6.41, 2.39, 3.93], [0.44, 1.34, 6.17], [0.93, 7.05, 4.02], [8.58, 7.74, 5.17], [5.82, 1.53, 0.55], [1.02, 10.0, 10.46], [4.0, 3.92, 1.87], [1.2, 6.35, 6.8], [0.98, 1.76, 8.77], [7.22, 4.48, 7.19], [10.19, 8.06, 7.76], [5.44, 9.7, 6.7], [9.74, 10.58, 0.48], [1.24, 3.76, 5.54], [5.47, 7.87, 8.96], [3.59, 7.84, 7.23], [0.7, 1.6, 0.77], [8.46, 8.63, 10.3], [4.31, 1.29, 2.91], [4.39, 1.42, 5.53], [4.9, 3.76, 9.96], [3.06, 8.49, 9.74], [9.97, 2.96, 4.38], [9.59, 3.14, 10.89], [10.5, 10.62, 7.98], [0.26, 4.77, 2.57], [1.4, 4.92, 0.21], [2.36, 10.86, 7.4]], "Si": [[4.85, 5.61, 5.66], [8.75, 4.27, 7.56], [3.91, 7.48, 8.84], [5.27, 1.23, 4.23], [4.68, 8.45, 6.1], [0.53, 2.4, 4.95], [0.91, 0.68, 7.57], [0.39, 0.05, 0.75]], "Y": [[2.5, 4.51, 7.16], [8.28, 0.85, 3.8], [10.71, 5.29, 4.76], [2.5, 2.1, 2.06]]}}, "density": {"method": "The volume that VASP's r²SCAN+rVV10 gave after the learned potential's quench.", "known_error": "It was 4% from the measured density (root mean square) in 45 oxide glasses and dense films.", "g_per_cm3": 7.14}, "thermal_conductivity": {"method": "Calculated by the harmonic theory of Allen and Feldman, in r²SCAN+rVV10 without spin, by our plane-wave PAW DFT code. That relaxed the cell's atoms again at its volume, to 0.003 eV/Å, and found its force constants by perturbation theory, at 500 eV and Γ. They were interpolated to 4×4×4 wavevectors, with the long-ranged forces of the Born charges. A mode's diffusivity sums its couplings to the others by the heat flux, and we gave that sum's delta function a Gaussian's standard deviation of 1.2 meV, which is four spacings of the lower half of the modes. The modes have Bose–Einstein statistics, and the structure is frozen at every temperature. Anharmonicity, the long free paths of sound waves, any electrons' heat and a film's interfaces are left out.", "known_error": "It usually reads low, and it failed its check on films. For about 55 bulk oxide glasses at room temperature, it gave a median 0.8 of the measured value, and 0.65 to 1.1 for eight in ten. About a quarter of those were measured as diffusivities, which we multiplied by our own heat capacities. For 19 oxide and nitride films the median was 0.8 too, but that range was 0.5 to 1.6, and it predicted the changes between one laboratory's films no better than assuming none. In–Zn and In–Ga–Zn oxides read 0.45 to 0.75, and no oxide of Hf or Zr could be checked. Other temperatures are nearly unchecked, and the cold values can be much lower still, as Si₃N₄'s was at 100 K.", "at_300_k_w_per_m_k": 0.691, "along_x_y_and_z_at_300_k_w_per_m_k": [0.686, 0.708, 0.68], "by_temperature_w_per_m_k": {"100 K": 0.35, "150 K": 0.477, "200 K": 0.572, "250 K": 0.641, "300 K": 0.691, "400 K": 0.756, "500 K": 0.793, "600 K": 0.815}}, "dielectric_response": {"method": "Perturbation theory in r²SCAN+rVV10 by our DFT code, on a shifted 2×2×2 mesh, with the ions' part from the harmonic modes at Γ. One soft mode can dominate that part in a cell.", "known_error": "These weren't themselves checked against measurements. In 356 oxide cells both constants were a median 2% above those of a method in VASP, whose static constant erred by about 25% against measured oxides. That one was 1.6 to 1.8 times too high for five of nine films with much La or Zr, and only 0.4 to 0.6 of the four highest measured constants, those of Nb₂O₅, SrTa₂O₆, LaLuO₃ and a bismuth borate.", "electronic_dielectric_constant": 3.7, "static_dielectric_constant": 13.8, "mean_born_charges_e": {"Hf": 4.8, "O": -2.25, "Si": 3.45, "Y": 3.86}}, "run_times": ["r²SCAN+rVV10 relaxation, perturbation theory with a field and Allen–Feldman sums in our DFT code (100 atoms): 756 s on 16 vCPUs (AMD EPYC)."]}